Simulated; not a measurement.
{"series": "A molecule breaks one of a surface atom's bonds (the proton's relay: none; the surface: α-cristobalite SiO₂(101) with 4.9 single silanols per nm²; the site: 1; the bond: to *O (a back bond); the atom's end groups: Cl; the atom's bonds to the solid: 3)", "what_changes": "the etchant", "about": "These values are gathered from the members' own records, and the series may have further members that aren't given here. A pair of members is compared in the methods that have both. The methods disagree on it if two put it in opposite orders, each by more than any stated margin, and it's otherwise too close to tell if one is within that margin. Signs are counted likewise. A percentage is null where the mean size is within the margin. Agreement between methods doesn't show that they're right.", "quantities": [{"quantity": "the barrier from the lowest earlier minimum on the surface to the saddle, in eV", "methods_and_checks": ["Plane-wave PAW DFT on slabs in VASP 6.6.1, with no zero-point terms. A learned potential proposed the structures, r²SCAN+rVV10 converged them, and any other method is a single point on those. Where 17 saddles from the same search were set against experiments, mostly for small molecules on silicon and metals, r²SCAN+rVV10's energy from the gas was off by 0.38 eV on average (70% of their mean size), and too low in 16. Against seven measured activation energies of eliminations from silanes, halodisilanes and germanes in the gas, r²SCAN+rVV10 with zero-point terms was off by 0.18 eV on average (8%), and missed our mark on the changes between like reactions (0.28 eV off, or about 100% of their mean size). On those molecules ωB97M-V (7%) and CCSD(T) (5%) met our marks. The highest step of one atom's removal didn't predict the measured activation energies of eight whole etches of Si and SiO₂, and missed our mark. Three of those, all by halogens or their atoms, had a stage for which no path to a stable product was found, and the other five were off by 0.8 eV on average (about 80%). These checks, and any counts of repeated searches, are from calculations in our DFT code, another code. The quickest 26 of 28 steps that were searched afresh in both codes had the same sort of outcome, though in one a search found only a part of the path. Their r²SCAN+rVV10 barriers and other energies differed by a mean 0.018 eV (under 2%), and by at most 0.05 eV but for two reaction energies (0.13 and 0.28 eV), whose searches probably found different products. The other 2 weren't compared. RPBE has no dispersion term, so can put a state that dispersion binds, as it does a large adsorbed molecule, far too high. The methods' agreement is therefore also counted without it. A value “on a cluster” is a hybrid's on the slab, corrected to the named method on a cluster that is cut from it, and so isn't independent of that hybrid's."], "members": [{"member": "Cl₂", "note": "Its own record lists a doubt.", "r²SCAN+rVV10": 2.93, "CCSD(T) on a cluster": 3.53, "HSE06-D3(BJ)": 3.15, "rev-vdW-DF2": 2.73, "RPBE": 3.07, "ωB97M-V on a cluster": 3.44}, {"member": "HCl", "r²SCAN+rVV10": 1.85, "CCSD(T) on a cluster": 2.02, "HSE06-D3(BJ)": 1.85, "rev-vdW-DF2": 1.75, "RPBE": 1.87, "ωB97M-V on a cluster": 1.89}, {"member": "HF", "r²SCAN+rVV10": 1.58, "CCSD(T) on a cluster": 1.77, "HSE06-D3(BJ)": 1.65, "rev-vdW-DF2": 1.51, "RPBE": 1.68, "ωB97M-V on a cluster": 1.65}, {"member": "H₂O", "note": "Its own record lists a doubt. It counts from an adsorbed form off the path, in which the gas lies 5.4 Å from the nearest of the surface's reacting atoms, and 0.98 eV of it in r²SCAN+rVV10 is only the rise from there to the path's start.", "r²SCAN+rVV10": 1.78, "CCSD(T) on a cluster": 2.06, "HSE06-D3(BJ)": 1.89, "rev-vdW-DF2": 1.7, "RPBE": 1.91, "ωB97M-V on a cluster": 1.92}], "agreement": {"margin": 0.03, "all methods but CCSD(T) on a cluster and RPBE and ωB97M-V on a cluster": {"on_each_member's_sign": {"agree": 4, "disagree": 0}, "on_each_pair's_order": {"agree": 5, "disagree": 1}}, "all methods": {"on_each_member's_sign": {"agree": 4, "disagree": 0}, "on_each_pair's_order": {"agree": 5, "disagree": 1}}, "HSE06-D3(BJ) against r²SCAN+rVV10": {"on_each_member's_sign": {"agree": 4, "disagree": 0}, "on_each_pair's_order": {"agree": 5, "disagree": 1}, "mean_difference": 0.1, "mean_absolute_difference_as_percent_of_the_mean_size": 4.9, "mean_absolute_difference_in_changes_between_members_as_percent_of_their_mean_size": 17.0}, "rev-vdW-DF2 against r²SCAN+rVV10": {"on_each_member's_sign": {"agree": 4, "disagree": 0}, "on_each_pair's_order": {"agree": 6, "disagree": 0}, "mean_difference": -0.113, "mean_absolute_difference_as_percent_of_the_mean_size": 5.5, "mean_absolute_difference_in_changes_between_members_as_percent_of_their_mean_size": 10.0}, "CCSD(T) on a cluster against r²SCAN+rVV10": {"on_each_member's_sign": {"agree": 4, "disagree": 0}, "on_each_pair's_order": {"agree": 5, "disagree": 1}, "mean_difference": 0.31, "mean_absolute_difference_as_percent_of_the_mean_size": 15.2, "mean_absolute_difference_in_changes_between_members_as_percent_of_their_mean_size": 33.5}, "RPBE against r²SCAN+rVV10": {"on_each_member's_sign": {"agree": 4, "disagree": 0}, "on_each_pair's_order": {"agree": 5, "disagree": 1}, "mean_difference": 0.0975, "mean_absolute_difference_as_percent_of_the_mean_size": 4.8, "mean_absolute_difference_in_changes_between_members_as_percent_of_their_mean_size": 9.5}, "ωB97M-V on a cluster against r²SCAN+rVV10": {"on_each_member's_sign": {"agree": 4, "disagree": 0}, "on_each_pair's_order": {"agree": 5, "disagree": 0, "too_close_to_tell": 1}, "mean_difference": 0.19, "mean_absolute_difference_as_percent_of_the_mean_size": 9.3, "mean_absolute_difference_in_changes_between_members_as_percent_of_their_mean_size": 35.9}}}, {"quantity": "the largest rise on the whole way from the reactants to the products, any desorption included, in eV", "methods_and_checks": ["Plane-wave PAW DFT on slabs in VASP 6.6.1, with no zero-point terms. A learned potential proposed the structures, r²SCAN+rVV10 converged them, and any other method is a single point on those. Where 17 saddles from the same search were set against experiments, mostly for small molecules on silicon and metals, r²SCAN+rVV10's energy from the gas was off by 0.38 eV on average (70% of their mean size), and too low in 16. Against seven measured activation energies of eliminations from silanes, halodisilanes and germanes in the gas, r²SCAN+rVV10 with zero-point terms was off by 0.18 eV on average (8%), and missed our mark on the changes between like reactions (0.28 eV off, or about 100% of their mean size). On those molecules ωB97M-V (7%) and CCSD(T) (5%) met our marks. The highest step of one atom's removal didn't predict the measured activation energies of eight whole etches of Si and SiO₂, and missed our mark. Three of those, all by halogens or their atoms, had a stage for which no path to a stable product was found, and the other five were off by 0.8 eV on average (about 80%). These checks, and any counts of repeated searches, are from calculations in our DFT code, another code. The quickest 26 of 28 steps that were searched afresh in both codes had the same sort of outcome, though in one a search found only a part of the path. Their r²SCAN+rVV10 barriers and other energies differed by a mean 0.018 eV (under 2%), and by at most 0.05 eV but for two reaction energies (0.13 and 0.28 eV), whose searches probably found different products. The other 2 weren't compared. RPBE has no dispersion term, so can put a state that dispersion binds, as it does a large adsorbed molecule, far too high. The methods' agreement is therefore also counted without it. A value “on a cluster” is a hybrid's on the slab, corrected to the named method on a cluster that is cut from it, and so isn't independent of that hybrid's."], "members": [{"member": "Cl₂", "note": "Its own record lists a doubt.", "r²SCAN+rVV10": 2.93, "CCSD(T) on a cluster": 3.53, "HSE06-D3(BJ)": 3.15, "rev-vdW-DF2": 2.73, "RPBE": 3.17, "ωB97M-V on a cluster": 3.44}, {"member": "HCl", "r²SCAN+rVV10": 1.85, "CCSD(T) on a cluster": 2.02, "HSE06-D3(BJ)": 1.85, "rev-vdW-DF2": 1.75, "RPBE": 1.87, "ωB97M-V on a cluster": 1.89}, {"member": "HF", "r²SCAN+rVV10": 1.58, "CCSD(T) on a cluster": 1.77, "HSE06-D3(BJ)": 1.65, "rev-vdW-DF2": 1.51, "RPBE": 1.68, "ωB97M-V on a cluster": 1.65}, {"member": "H₂O", "note": "Its own record lists a doubt. It counts from an adsorbed form off the path, in which the gas lies 5.4 Å from the nearest of the surface's reacting atoms, and 0.98 eV of it in r²SCAN+rVV10 is only the rise from there to the path's start.", "r²SCAN+rVV10": 1.78, "CCSD(T) on a cluster": 2.06, "HSE06-D3(BJ)": 1.89, "rev-vdW-DF2": 1.7, "RPBE": 1.91, "ωB97M-V on a cluster": 1.92}], "agreement": {"margin": 0.03, "all methods but CCSD(T) on a cluster and RPBE and ωB97M-V on a cluster": {"on_each_member's_sign": {"agree": 4, "disagree": 0}, "on_each_pair's_order": {"agree": 5, "disagree": 1}}, "all methods": {"on_each_member's_sign": {"agree": 4, "disagree": 0}, "on_each_pair's_order": {"agree": 5, "disagree": 1}}, "HSE06-D3(BJ) against r²SCAN+rVV10": {"on_each_member's_sign": {"agree": 4, "disagree": 0}, "on_each_pair's_order": {"agree": 5, "disagree": 1}, "mean_difference": 0.1, "mean_absolute_difference_as_percent_of_the_mean_size": 4.9, "mean_absolute_difference_in_changes_between_members_as_percent_of_their_mean_size": 17.0}, "rev-vdW-DF2 against r²SCAN+rVV10": {"on_each_member's_sign": {"agree": 4, "disagree": 0}, "on_each_pair's_order": {"agree": 6, "disagree": 0}, "mean_difference": -0.113, "mean_absolute_difference_as_percent_of_the_mean_size": 5.5, "mean_absolute_difference_in_changes_between_members_as_percent_of_their_mean_size": 10.0}, "CCSD(T) on a cluster against r²SCAN+rVV10": {"on_each_member's_sign": {"agree": 4, "disagree": 0}, "on_each_pair's_order": {"agree": 5, "disagree": 1}, "mean_difference": 0.31, "mean_absolute_difference_as_percent_of_the_mean_size": 15.2, "mean_absolute_difference_in_changes_between_members_as_percent_of_their_mean_size": 33.5}, "RPBE against r²SCAN+rVV10": {"on_each_member's_sign": {"agree": 4, "disagree": 0}, "on_each_pair's_order": {"agree": 5, "disagree": 1}, "mean_difference": 0.122, "mean_absolute_difference_as_percent_of_the_mean_size": 6.0, "mean_absolute_difference_in_changes_between_members_as_percent_of_their_mean_size": 16.7}, "ωB97M-V on a cluster against r²SCAN+rVV10": {"on_each_member's_sign": {"agree": 4, "disagree": 0}, "on_each_pair's_order": {"agree": 5, "disagree": 0, "too_close_to_tell": 1}, "mean_difference": 0.19, "mean_absolute_difference_as_percent_of_the_mean_size": 9.3, "mean_absolute_difference_in_changes_between_members_as_percent_of_their_mean_size": 35.9}}}, {"quantity": "the saddle's energy from the gas, in eV", "methods_and_checks": ["Plane-wave PAW DFT on slabs in VASP 6.6.1, with no zero-point terms. A learned potential proposed the structures, r²SCAN+rVV10 converged them, and any other method is a single point on those. Where 17 saddles from the same search were set against experiments, mostly for small molecules on silicon and metals, r²SCAN+rVV10's energy from the gas was off by 0.38 eV on average (70% of their mean size), and too low in 16. Against seven measured activation energies of eliminations from silanes, halodisilanes and germanes in the gas, r²SCAN+rVV10 with zero-point terms was off by 0.18 eV on average (8%), and missed our mark on the changes between like reactions (0.28 eV off, or about 100% of their mean size). On those molecules ωB97M-V (7%) and CCSD(T) (5%) met our marks. The highest step of one atom's removal didn't predict the measured activation energies of eight whole etches of Si and SiO₂, and missed our mark. Three of those, all by halogens or their atoms, had a stage for which no path to a stable product was found, and the other five were off by 0.8 eV on average (about 80%). These checks, and any counts of repeated searches, are from calculations in our DFT code, another code. The quickest 26 of 28 steps that were searched afresh in both codes had the same sort of outcome, though in one a search found only a part of the path. Their r²SCAN+rVV10 barriers and other energies differed by a mean 0.018 eV (under 2%), and by at most 0.05 eV but for two reaction energies (0.13 and 0.28 eV), whose searches probably found different products. The other 2 weren't compared. RPBE has no dispersion term, so can put a state that dispersion binds, as it does a large adsorbed molecule, far too high. The methods' agreement is therefore also counted without it. A value “on a cluster” is a hybrid's on the slab, corrected to the named method on a cluster that is cut from it, and so isn't independent of that hybrid's."], "members": [{"member": "Cl₂", "note": "Its own record lists a doubt.", "r²SCAN+rVV10": 2.54, "CCSD(T) on a cluster": 3.18, "HSE06-D3(BJ)": 2.79, "rev-vdW-DF2": 2.37, "RPBE": 3.17, "ωB97M-V on a cluster": 3.09}, {"member": "HCl", "r²SCAN+rVV10": 1.35, "CCSD(T) on a cluster": 1.55, "HSE06-D3(BJ)": 1.36, "rev-vdW-DF2": 1.29, "RPBE": 1.74, "ωB97M-V on a cluster": 1.41}, {"member": "HF", "r²SCAN+rVV10": 0.92, "CCSD(T) on a cluster": 1.18, "HSE06-D3(BJ)": 1.05, "rev-vdW-DF2": 0.91, "RPBE": 1.34, "ωB97M-V on a cluster": 1.05}, {"member": "H₂O", "note": "Its own record lists a doubt.", "r²SCAN+rVV10": 1.03, "CCSD(T) on a cluster": 1.33, "HSE06-D3(BJ)": 1.15, "rev-vdW-DF2": 1.01, "RPBE": 1.51, "ωB97M-V on a cluster": 1.19}], "agreement": {"margin": 0.03, "all methods but CCSD(T) on a cluster and RPBE and ωB97M-V on a cluster": {"on_each_member's_sign": {"agree": 4, "disagree": 0}, "on_each_pair's_order": {"agree": 6, "disagree": 0}}, "all methods": {"on_each_member's_sign": {"agree": 4, "disagree": 0}, "on_each_pair's_order": {"agree": 6, "disagree": 0}}, "HSE06-D3(BJ) against r²SCAN+rVV10": {"on_each_member's_sign": {"agree": 4, "disagree": 0}, "on_each_pair's_order": {"agree": 6, "disagree": 0}, "mean_difference": 0.127, "mean_absolute_difference_as_percent_of_the_mean_size": 8.7, "mean_absolute_difference_in_changes_between_members_as_percent_of_their_mean_size": 14.1}, "rev-vdW-DF2 against r²SCAN+rVV10": {"on_each_member's_sign": {"agree": 4, "disagree": 0}, "on_each_pair's_order": {"agree": 6, "disagree": 0}, "mean_difference": -0.065, "mean_absolute_difference_as_percent_of_the_mean_size": 4.5, "mean_absolute_difference_in_changes_between_members_as_percent_of_their_mean_size": 10.0}, "CCSD(T) on a cluster against r²SCAN+rVV10": {"on_each_member's_sign": {"agree": 4, "disagree": 0}, "on_each_pair's_order": {"agree": 6, "disagree": 0}, "mean_difference": 0.35, "mean_absolute_difference_as_percent_of_the_mean_size": 24.0, "mean_absolute_difference_in_changes_between_members_as_percent_of_their_mean_size": 26.3}, "RPBE against r²SCAN+rVV10": {"on_each_member's_sign": {"agree": 4, "disagree": 0}, "on_each_pair's_order": {"agree": 6, "disagree": 0}, "mean_difference": 0.48, "mean_absolute_difference_as_percent_of_the_mean_size": 32.9, "mean_absolute_difference_in_changes_between_members_as_percent_of_their_mean_size": 15.1}, "ωB97M-V on a cluster against r²SCAN+rVV10": {"on_each_member's_sign": {"agree": 4, "disagree": 0}, "on_each_pair's_order": {"agree": 6, "disagree": 0}, "mean_difference": 0.225, "mean_absolute_difference_as_percent_of_the_mean_size": 15.4, "mean_absolute_difference_in_changes_between_members_as_percent_of_their_mean_size": 29.0}}}, {"quantity": "the adsorption energy, in eV", "methods_and_checks": ["Plane-wave PAW DFT on slabs in VASP 6.6.1, with no zero-point terms. A learned potential proposed the structures, r²SCAN+rVV10 converged them, and any other method is a single point on those. Where 17 saddles from the same search were set against experiments, mostly for small molecules on silicon and metals, r²SCAN+rVV10's energy from the gas was off by 0.38 eV on average (70% of their mean size), and too low in 16. Against seven measured activation energies of eliminations from silanes, halodisilanes and germanes in the gas, r²SCAN+rVV10 with zero-point terms was off by 0.18 eV on average (8%), and missed our mark on the changes between like reactions (0.28 eV off, or about 100% of their mean size). On those molecules ωB97M-V (7%) and CCSD(T) (5%) met our marks. The highest step of one atom's removal didn't predict the measured activation energies of eight whole etches of Si and SiO₂, and missed our mark. Three of those, all by halogens or their atoms, had a stage for which no path to a stable product was found, and the other five were off by 0.8 eV on average (about 80%). These checks, and any counts of repeated searches, are from calculations in our DFT code, another code. The quickest 26 of 28 steps that were searched afresh in both codes had the same sort of outcome, though in one a search found only a part of the path. Their r²SCAN+rVV10 barriers and other energies differed by a mean 0.018 eV (under 2%), and by at most 0.05 eV but for two reaction energies (0.13 and 0.28 eV), whose searches probably found different products. The other 2 weren't compared. RPBE has no dispersion term, so can put a state that dispersion binds, as it does a large adsorbed molecule, far too high. The methods' agreement is therefore also counted without it. A value “on a cluster” is a hybrid's on the slab, corrected to the named method on a cluster that is cut from it, and so isn't independent of that hybrid's."], "members": [{"member": "Cl₂", "note": "Its own record lists a doubt.", "r²SCAN+rVV10": -0.39, "CCSD(T) on a cluster": -0.35, "HSE06-D3(BJ)": -0.36, "rev-vdW-DF2": -0.36, "RPBE": 0.1, "ωB97M-V on a cluster": -0.35}, {"member": "HCl", "r²SCAN+rVV10": -0.49, "CCSD(T) on a cluster": -0.47, "HSE06-D3(BJ)": -0.48, "rev-vdW-DF2": -0.46, "RPBE": -0.13, "ωB97M-V on a cluster": -0.47}, {"member": "HF", "r²SCAN+rVV10": -0.66, "CCSD(T) on a cluster": -0.59, "HSE06-D3(BJ)": -0.6, "rev-vdW-DF2": -0.6, "RPBE": -0.34, "ωB97M-V on a cluster": -0.6}, {"member": "H₂O", "note": "Its own record lists a doubt.", "r²SCAN+rVV10": -0.76, "CCSD(T) on a cluster": -0.73, "HSE06-D3(BJ)": -0.74, "rev-vdW-DF2": -0.7, "RPBE": -0.4, "ωB97M-V on a cluster": -0.73}], "agreement": {"margin": 0.03, "all methods but CCSD(T) on a cluster and RPBE and ωB97M-V on a cluster": {"on_each_member's_sign": {"agree": 4, "disagree": 0}, "on_each_pair's_order": {"agree": 6, "disagree": 0}}, "all methods": {"on_each_member's_sign": {"agree": 3, "disagree": 1}, "on_each_pair's_order": {"agree": 6, "disagree": 0}}, "HSE06-D3(BJ) against r²SCAN+rVV10": {"on_each_member's_sign": {"agree": 4, "disagree": 0}, "on_each_pair's_order": {"agree": 6, "disagree": 0}, "mean_difference": 0.03, "mean_absolute_difference_as_percent_of_the_mean_size": 5.2, "mean_absolute_difference_in_changes_between_members_as_percent_of_their_mean_size": 12.5}, "rev-vdW-DF2 against r²SCAN+rVV10": {"on_each_member's_sign": {"agree": 4, "disagree": 0}, "on_each_pair's_order": {"agree": 6, "disagree": 0}, "mean_difference": 0.045, "mean_absolute_difference_as_percent_of_the_mean_size": 7.8, "mean_absolute_difference_in_changes_between_members_as_percent_of_their_mean_size": 9.4}, "CCSD(T) on a cluster against r²SCAN+rVV10": {"on_each_member's_sign": {"agree": 4, "disagree": 0}, "on_each_pair's_order": {"agree": 6, "disagree": 0}, "mean_difference": 0.04, "mean_absolute_difference_as_percent_of_the_mean_size": 7.0, "mean_absolute_difference_in_changes_between_members_as_percent_of_their_mean_size": 12.5}, "RPBE against r²SCAN+rVV10": {"on_each_member's_sign": {"agree": 3, "disagree": 1}, "on_each_pair's_order": {"agree": 6, "disagree": 0}, "mean_difference": 0.383, "mean_absolute_difference_as_percent_of_the_mean_size": 66.5, "mean_absolute_difference_in_changes_between_members_as_percent_of_their_mean_size": 39.8}, "ωB97M-V on a cluster against r²SCAN+rVV10": {"on_each_member's_sign": {"agree": 4, "disagree": 0}, "on_each_pair's_order": {"agree": 6, "disagree": 0}, "mean_difference": 0.0375, "mean_absolute_difference_as_percent_of_the_mean_size": 6.5, "mean_absolute_difference_in_changes_between_members_as_percent_of_their_mean_size": 10.2}}}, {"quantity": "the reaction energy, in eV", "methods_and_checks": ["Plane-wave PAW DFT on slabs in VASP 6.6.1, with no zero-point terms. A learned potential proposed the structures, r²SCAN+rVV10 converged them, and any other method is a single point on those. Where 17 saddles from the same search were set against experiments, mostly for small molecules on silicon and metals, r²SCAN+rVV10's energy from the gas was off by 0.38 eV on average (70% of their mean size), and too low in 16. Against seven measured activation energies of eliminations from silanes, halodisilanes and germanes in the gas, r²SCAN+rVV10 with zero-point terms was off by 0.18 eV on average (8%), and missed our mark on the changes between like reactions (0.28 eV off, or about 100% of their mean size). On those molecules ωB97M-V (7%) and CCSD(T) (5%) met our marks. The highest step of one atom's removal didn't predict the measured activation energies of eight whole etches of Si and SiO₂, and missed our mark. Three of those, all by halogens or their atoms, had a stage for which no path to a stable product was found, and the other five were off by 0.8 eV on average (about 80%). These checks, and any counts of repeated searches, are from calculations in our DFT code, another code. The quickest 26 of 28 steps that were searched afresh in both codes had the same sort of outcome, though in one a search found only a part of the path. Their r²SCAN+rVV10 barriers and other energies differed by a mean 0.018 eV (under 2%), and by at most 0.05 eV but for two reaction energies (0.13 and 0.28 eV), whose searches probably found different products. The other 2 weren't compared. RPBE has no dispersion term, so can put a state that dispersion binds, as it does a large adsorbed molecule, far too high. The methods' agreement is therefore also counted without it. A value “on a cluster” is a hybrid's on the slab, corrected to the named method on a cluster that is cut from it, and so isn't independent of that hybrid's."], "members": [{"member": "Cl₂", "note": "Its own record lists a doubt. It's to the lowest product found. The path's own is +1.98 eV in r²SCAN+rVV10.", "r²SCAN+rVV10": 1.89, "HSE06-D3(BJ)": 2.02, "rev-vdW-DF2": 1.9, "RPBE": 2.85}, {"member": "HCl", "note": "It's to the lowest product found, which is at another bond or site than the path. The path's own is +0.88 eV in r²SCAN+rVV10.", "r²SCAN+rVV10": 0.08, "HSE06-D3(BJ)": 0.11, "rev-vdW-DF2": 0.11, "RPBE": 0.57}, {"member": "HF", "note": "It's to the lowest product found, which is at another bond or site than the path. The path's own is +0.52 eV in r²SCAN+rVV10.", "r²SCAN+rVV10": -0.46, "HSE06-D3(BJ)": -0.31, "rev-vdW-DF2": -0.35, "RPBE": -0.08}, {"member": "H₂O", "note": "Its own record lists a doubt. It's to the lowest product found. The path's own is -0.11 eV in r²SCAN+rVV10.", "r²SCAN+rVV10": -0.2, "HSE06-D3(BJ)": -0.07, "rev-vdW-DF2": -0.13, "RPBE": 0.27}], "agreement": {"margin": 0.03, "all methods but RPBE": {"on_each_member's_sign": {"agree": 4, "disagree": 0}, "on_each_pair's_order": {"agree": 6, "disagree": 0}}, "all methods": {"on_each_member's_sign": {"agree": 3, "disagree": 1}, "on_each_pair's_order": {"agree": 6, "disagree": 0}}, "HSE06-D3(BJ) against r²SCAN+rVV10": {"on_each_member's_sign": {"agree": 4, "disagree": 0}, "on_each_pair's_order": {"agree": 6, "disagree": 0}, "mean_difference": 0.11, "mean_absolute_difference_as_percent_of_the_mean_size": 16.7, "mean_absolute_difference_in_changes_between_members_as_percent_of_their_mean_size": 4.9}, "rev-vdW-DF2 against r²SCAN+rVV10": {"on_each_member's_sign": {"agree": 4, "disagree": 0}, "on_each_pair's_order": {"agree": 6, "disagree": 0}, "mean_difference": 0.055, "mean_absolute_difference_as_percent_of_the_mean_size": 8.4, "mean_absolute_difference_in_changes_between_members_as_percent_of_their_mean_size": 4.6}, "RPBE against r²SCAN+rVV10": {"on_each_member's_sign": {"agree": 3, "disagree": 1}, "on_each_pair's_order": {"agree": 6, "disagree": 0}, "mean_difference": 0.575, "mean_absolute_difference_as_percent_of_the_mean_size": 87.5, "mean_absolute_difference_in_changes_between_members_as_percent_of_their_mean_size": 24.0}}}]}